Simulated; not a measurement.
{"material": "amorphous La₅₀Lu₅₀ oxynitride with 13% N", "nominal_atomic_percent": {"La": 20.76, "Lu": 20.76, "N": 7.6, "O": 50.88}, "how_its_cells_were_made": "The learned potential PET-MAD-S 1.6 cooled 6 melts of about 100 atoms (starting temperature 4100 to 4500 K) at 90 to 280 K/ps, with its pressure corrected to DFT's, to 45% of their starting temperature, and then to 300 K in a few ps. VASP, in r²SCAN+rVV10 without spin, then relaxed each glass's atoms and volume at 0 K. Springs kept the hot anions from pairing. So fast a quench leaves more disorder than a real glass has, and the composition may really crystallise or unmix.", "cells": 6, "density": {"method": "The volume that VASP's r²SCAN+rVV10 gave after the learned potential's quench.", "known_error": "It was 4% from the measured density (root mean square) in 45 oxide glasses and dense films.", "g_per_cm3": 7.59}, "thermal_conductivity": {"method": "Calculated by the harmonic theory of Allen and Feldman, in r²SCAN+rVV10 without spin, by our plane-wave PAW DFT code. That relaxed each cell's atoms again at its volume, to 0.003 eV/Å, and found its force constants by perturbation theory, at 500 eV and Γ. They were interpolated to 4×4×4 wavevectors, with the long-ranged forces of the Born charges. A mode's diffusivity sums its couplings to the others by the heat flux, and we gave that sum's delta function a Gaussian's standard deviation of 0.81 to 0.84 meV, which is four spacings of the lower half of the modes. The modes have Bose–Einstein statistics, and the structure is frozen at every temperature. Anharmonicity, the long free paths of sound waves, any electrons' heat and a film's interfaces are left out.", "known_error": "It usually reads low, and it failed its check on films. For about 55 bulk oxide glasses at room temperature, it gave a median 0.8 of the measured value, and 0.65 to 1.1 for eight in ten. About a quarter of those were measured as diffusivities, which we multiplied by our own heat capacities. For 19 oxide and nitride films the median was 0.8 too, but that range was 0.5 to 1.6, and it predicted the changes between one laboratory's films no better than assuming none. In–Zn and In–Ga–Zn oxides read 0.45 to 0.75, and no oxide of Hf or Zr could be checked. Other temperatures are nearly unchecked, and the cold values can be much lower still, as Si₃N₄'s was at 100 K.", "numerical_tests": "In tests on three to fourteen oxide cells each, other k-points, a higher cutoff or HSE06 moved the value at 300 K by under 2%. Twice the atoms moved Al₂O₃'s by 2%, and SiO₂'s by −1 ± 8%. VASP's force constants, with our own sum, agreed within 3% in two cells.", "cautions": ["Some of these results are doubtful; see the notes after them."], "at_300_k_w_per_m_k": 0.708, "its_standard_error_over_the_cells": 0.008, "by_cell_at_300_k_w_per_m_k": {"1": 0.691, "2": 0.7, "3": 0.738, "4": 0.717, "5": 0.72, "6": 0.683}, "thermal_diffusivity_at_300_k_mm2_per_s": 0.331, "by_temperature_w_per_m_k": {"100 K": 0.424, "150 K": 0.544, "200 K": 0.623, "250 K": 0.674, "300 K": 0.708, "400 K": 0.748, "500 K": 0.769, "600 K": 0.781}, "notes_on_the_results": {"cautions": ["In cells 1 and 3, some interpolated modes away from Γ are imaginary, and are left out."]}}, "minimum_thermal_conductivity": {"method": "Cahill and Pohl's formula, for comparison, with the speeds of sound from Voigt's averages of VASP's r²SCAN+rVV10 elastic constants. For those a learned potential proposed how the ions follow a strain.", "known_error": "For about 75 oxides and nitrides, the value at 300 K was a median 1.0 times the measured one, and 0.7 to 1.6 for eight in ten. Such cells' Young's moduli average about a fifth under the measured ones, so the speeds are probably a tenth low.", "longitudinal_and_transverse_speeds_km_per_s": [4.13, 2.06], "at_300_k_w_per_m_k": 0.67, "at_high_temperature_w_per_m_k": 0.71}, "thermodynamics": {"method": "Our harmonic sums over the same r²SCAN+rVV10 modes of our DFT code, at constant volume.", "known_error": "They weren't checked against measurements. They leave out anharmonicity, expansion, the glass transition and the configurational entropy.", "heat_capacity_j_per_g_k": {"100 K": 0.145, "150 K": 0.2, "200 K": 0.239, "250 K": 0.264, "300 K": 0.282, "400 K": 0.302, "500 K": 0.313, "600 K": 0.32}, "vibrational_entropy_at_300_k_j_per_k_and_mole_of_atoms": 26.1, "zero_point_energy_mev_per_atom": 51.2}, "vibrations": {"method": "Our sums over the same harmonic r²SCAN+rVV10 modes and Allen–Feldman diffusivities of our DFT code, with the cells pooled. A participation ratio is 1 where all atoms share a mode's energy equally.", "known_error": "They weren't checked against measurements. In four cells of various glasses, VASP's wavenumbers agreed within about 5 cm⁻¹ (root mean square). So small a cell describes the lowest band poorly, and overstates a localised mode's participation ratio.", "columns": ["per cent of the modes", "their mean diffusivity in mm²/s", "per cent of the conductivity at 300 K", "their mean participation ratio at Γ", "per cent of the infrared intensity at Γ, by the Born charges of every cell"], "by_wavenumber_per_cm": {"0 to 50": [3.9, 0.669, 9.3, 0.23, 0.4], "50 to 100": [12.9, 0.459, 21.0, 0.29, 1.5], "100 to 150": [13.9, 0.4, 19.4, 0.31, 2.9], "150 to 200": [11.3, 0.291, 11.2, 0.33, 5.6], "200 to 250": [7.6, 0.194, 4.8, 0.29, 14.0], "250 to 300": [8.6, 0.266, 7.1, 0.28, 24.1], "300 to 350": [8.7, 0.292, 7.5, 0.3, 19.4], "350 to 400": [8.3, 0.266, 6.1, 0.28, 13.4], "400 to 450": [7.0, 0.242, 4.3, 0.26, 7.3], "450 to 500": [5.2, 0.269, 3.3, 0.26, 4.9], "500 to 550": [4.8, 0.307, 3.2, 0.28, 2.8], "550 to 600": [4.4, 0.242, 2.1, 0.21, 2.0], "600 to 650": [2.7, 0.134, 0.7, 0.12, 1.1], "650 to 700": [0.8, 0.07, 0.1, 0.04, 0.6], "700 to 750": [0.1, 0.009, 0.0, 0.02, 0.1]}}, "dielectric_response": {"method": "Perturbation theory in r²SCAN+rVV10 by our DFT code, on a shifted 2×2×2 mesh, with the ions' part from the harmonic modes at Γ. One soft mode can dominate that part in a cell, so these are medians over every cell.", "known_error": "These weren't themselves checked against measurements. In 356 oxide cells both constants were a median 2% above those of a method in VASP, whose static constant erred by about 25% against measured oxides. That one was 1.6 to 1.8 times too high for five of nine films with much La or Zr, and only 0.4 to 0.6 of the four highest measured constants, those of Nb₂O₅, SrTa₂O₆, LaLuO₃ and a bismuth borate.", "electronic_dielectric_constant": 4.52, "static_dielectric_constant": 21.7, "mean_born_charges_e": {"La": 4.04, "Lu": 3.42, "N": -3.12, "O": -2.58}}, "notes_on_the_results": {"remarks": ["1 of the 6 melts showed Bragg peaks at first, and ended amorphous only when cooled again, faster."]}, "run_times": ["r²SCAN+rVV10 relaxation, perturbation theory with a field and Allen–Feldman sums in our DFT code, 6 runs (99 to 101 atoms): 896 to 1,758 s each on 16 vCPUs (AMD EPYC)."]}